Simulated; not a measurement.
{"material": "amorphous Si₅₂La₂₅Mg₂₃ oxide", "nominal_atomic_percent": {"La": 9.45, "Mg": 8.7, "O": 62.19, "Si": 19.66}, "how_its_cells_were_made": "The learned potential PET-MAD-S 1.6 cooled 6 melts of about 102 atoms (starting temperature 3800 to 4400 K) at 83 to 97 K/ps, with its pressure corrected to DFT's, to 45% of their starting temperature, and then to 300 K in a few ps. VASP, in r²SCAN+rVV10 without spin, then relaxed each glass's atoms and volume at 0 K. Springs kept the hot anions from pairing. So fast a quench leaves more disorder than a real glass has, and the composition may really crystallise or unmix.", "cell": "Number 4 of 6. One cell's values scatter about the glass's.", "atoms_in_the_cell": {"La": 8, "Mg": 9, "O": 61, "Si": 20}, "structure": {"method": "A learned potential's quench, last relaxed in r²SCAN+rVV10 by our DFT code.", "cubic_cell_side_angstrom": 11.032, "positions_angstrom": {"La": [[7.91, 7.34, 10.71], [0.82, 6.72, 0.79], [7.69, 1.16, 9.44], [0.3, 9.83, 9.89], [10.6, 1.91, 5.23], [3.98, 7.45, 5.8], [6.48, 9.1, 3.67], [8.95, 5.27, 2.4]], "Mg": [[6.82, 5.91, 7.77], [9.49, 5.67, 5.84], [2.93, 1.18, 4.05], [1.63, 9.78, 6.4], [6.69, 1.91, 4.57], [6.2, 1.99, 1.26], [0.43, 10.86, 2.17], [0.84, 6.8, 4.29], [3.56, 3.37, 0.53]], "O": [[3.4, 1.6, 8.15], [7.58, 1.71, 2.64], [3.19, 4.19, 3.09], [4.22, 9.49, 4.13], [6.37, 0.13, 5.27], [9.81, 2.37, 1.04], [8.09, 8.16, 2.02], [10.48, 7.38, 5.62], [2.19, 8.87, 0.0], [1.39, 2.5, 3.8], [4.15, 1.44, 0.57], [2.22, 5.81, 5.3], [3.33, 6.51, 9.0], [7.06, 5.42, 1.02], [2.17, 8.0, 7.26], [6.93, 10.38, 7.83], [9.54, 3.26, 3.44], [8.28, 2.44, 5.7], [8.86, 9.34, 9.34], [7.96, 5.93, 4.51], [5.88, 4.28, 4.12], [1.88, 8.55, 4.63], [4.39, 7.29, 0.22], [9.74, 6.23, 0.4], [8.21, 4.82, 6.98], [4.38, 10.63, 9.65], [2.63, 5.24, 0.2], [5.16, 3.55, 1.71], [2.22, 0.84, 5.86], [5.72, 5.86, 6.19], [6.02, 8.74, 5.98], [2.88, 8.11, 2.29], [1.49, 3.08, 1.3], [6.86, 2.59, 7.9], [6.42, 0.26, 0.21], [0.0, 4.38, 5.76], [10.83, 10.15, 5.94], [6.98, 3.0, 10.81], [4.37, 10.41, 7.07], [0.76, 1.98, 7.59], [0.75, 5.11, 2.82], [4.92, 4.74, 10.4], [0.75, 0.69, 0.46], [10.47, 7.2, 2.9], [4.69, 2.07, 3.87], [2.49, 3.47, 6.46], [1.31, 5.48, 7.75], [4.53, 9.77, 1.09], [7.23, 5.38, 9.56], [2.01, 10.45, 8.33], [10.06, 0.75, 3.14], [8.67, 8.87, 6.64], [5.59, 6.95, 3.88], [9.22, 9.18, 4.07], [2.14, 10.68, 3.04], [9.43, 2.85, 8.06], [7.07, 7.73, 8.42], [10.48, 9.31, 1.48], [0.72, 7.4, 9.45], [10.1, 0.75, 9.26], [0.33, 2.93, 10.02]], "Si": [[1.49, 4.79, 6.29], [4.7, 3.57, 3.23], [6.57, 4.56, 10.77], [7.92, 9.04, 8.05], [1.62, 3.77, 2.85], [3.51, 8.54, 0.82], [0.33, 2.23, 0.47], [9.58, 8.51, 2.58], [3.52, 11.0, 8.35], [3.83, 5.96, 10.45], [10.7, 2.15, 8.76], [5.91, 10.25, 6.5], [4.81, 0.05, 0.12], [9.18, 1.97, 2.54], [2.3, 1.98, 7.01], [1.81, 6.91, 8.38], [9.89, 8.89, 5.58], [2.77, 9.27, 3.49], [6.35, 5.77, 4.69], [8.1, 3.23, 7.12]]}}, "density": {"method": "The volume that VASP's r²SCAN+rVV10 gave after the learned potential's quench.", "known_error": "It was 4% from the measured density (root mean square) in 45 oxide glasses and dense films.", "g_per_cm3": 3.55}, "thermal_conductivity": {"method": "Calculated by the harmonic theory of Allen and Feldman, in r²SCAN+rVV10 without spin, by our plane-wave PAW DFT code. That relaxed the cell's atoms again at its volume, to 0.003 eV/Å, and found its force constants by perturbation theory, at 500 eV and Γ. They were interpolated to 4×4×4 wavevectors, with the long-ranged forces of the Born charges. A mode's diffusivity sums its couplings to the others by the heat flux, and we gave that sum's delta function a Gaussian's standard deviation of 1.3 meV, which is four spacings of the lower half of the modes. The modes have Bose–Einstein statistics, and the structure is frozen at every temperature. Anharmonicity, the long free paths of sound waves, any electrons' heat and a film's interfaces are left out.", "known_error": "It usually reads low, and it failed its check on films. For about 55 bulk oxide glasses at room temperature, it gave a median 0.8 of the measured value, and 0.65 to 1.1 for eight in ten. About a quarter of those were measured as diffusivities, which we multiplied by our own heat capacities. For 19 oxide and nitride films the median was 0.8 too, but that range was 0.5 to 1.6, and it predicted the changes between one laboratory's films no better than assuming none. In–Zn and In–Ga–Zn oxides read 0.45 to 0.75, and no oxide of Hf or Zr could be checked. Other temperatures are nearly unchecked, and the cold values can be much lower still, as Si₃N₄'s was at 100 K.", "at_300_k_w_per_m_k": 0.748, "along_x_y_and_z_at_300_k_w_per_m_k": [0.723, 0.725, 0.797], "by_temperature_w_per_m_k": {"100 K": 0.373, "150 K": 0.521, "200 K": 0.623, "250 K": 0.695, "300 K": 0.748, "400 K": 0.82, "500 K": 0.863, "600 K": 0.891}}, "dielectric_response": {"method": "Perturbation theory in r²SCAN+rVV10 by our DFT code, on a shifted 2×2×2 mesh, with the ions' part from the harmonic modes at Γ. One soft mode can dominate that part in a cell.", "known_error": "These weren't themselves checked against measurements. In 356 oxide cells both constants were a median 2% above those of a method in VASP, whose static constant erred by about 25% against measured oxides. That one was 1.6 to 1.8 times too high for five of nine films with much La or Zr, and only 0.4 to 0.6 of the four highest measured constants, those of Nb₂O₅, SrTa₂O₆, LaLuO₃ and a bismuth borate.", "electronic_dielectric_constant": 2.78, "static_dielectric_constant": 8.26, "mean_born_charges_e": {"La": 3.86, "Mg": 2.04, "O": -1.84, "Si": 3.14}}, "run_times": ["r²SCAN+rVV10 relaxation, perturbation theory with a field and Allen–Feldman sums in our DFT code (98 atoms): 477 s on 16 vCPUs (AMD EPYC)."]}